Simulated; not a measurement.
{"formula": "Sr4V2O4(Se2O5)(SeO3)4", "space_group": "Fdd2", "property": "relaxed structure and ground state", "method": {"name": "rVV10", "program": "VASP 6.6.1", "in_general": "The crystal is relaxed with density functional theory in VASP, a plane-wave PAW code, using rVV10, a nonlocal van der Waals functional, with spin. DFT starts from a learned potential's guess (PET-MAD or PET-OMat) where that lies near the starting structure, and from the starting structure too where the guess goes far. A few collinear magnetic orders are tried wherever a moment survives, and the relaxation keeps the starting symmetry unless such an order lowers it. All this is at 0 K, for perfectly ordered crystals, without zero-point energy, spin–orbit coupling or a Hubbard U. VASP gives the energies, forces and stresses, and our own optimiser moves the atoms and the cell, with the stress corrected for the finite cutoff."}, "values": {"volume_Å3_per_atom": 15.05, "density_g_per_cm3": 4.22, "formation_energy_eV_per_atom": -1.916, "band_gap_eV": 2.53, "least_direct_gap_eV": 2.53, "magnetic_order": "none"}, "structure": {"cell": {"a": 12.257, "b": 25.229, "c": 12.846}, "sites": [["Sr", "16b", 0.1094, 0.2145, 0], ["Sr", "16b", 0.121, 0.3801, 0.9809], ["V", "16b", 0.1069, 0.1312, 0.2571], ["Se", "16b", 0.101, 0.0597, 0.9632], ["Se", "16b", 0.1077, 0.4527, 0.7259], ["Se", "16b", 0.1228, 0.0275, 0.5033], ["O", "8a", 0, 0, 0.4341], ["O", "16b", 0.0181, 0.4262, 0.5374], ["O", "16b", 0.0305, 0.4071, 0.8009], ["O", "16b", 0.0412, 0.2167, 0.5629], ["O", "16b", 0.0503, 0.0514, 0.8375], ["O", "16b", 0.0553, 0.1676, 0.1618], ["O", "16b", 0.0626, 0.0549, 0.6118], ["O", "16b", 0.0663, 0.1559, 0.4015], ["O", "16b", 0.0708, 0.2208, 0.8033], ["O", "16b", 0.0778, 0.3294, 0.4568], ["O", "16b", 0.0849, 0.3703, 0.1948]], "relaxed_in": "rVV10", "starting_structure": "a measured one from the Crystallography Open Database", "before_relaxation": {"space_group": "Fdd2", "cell": {"a": 12.158, "b": 25.161, "c": 12.859}, "sites": [["Sr", "16b", 0.1094, 0.2143, 0], ["Sr", "16b", 0.1212, 0.3794, 0.9769], ["V", "16b", 0.1055, 0.1305, 0.2555], ["Se", "16b", 0.098, 0.061, 0.9578], ["Se", "16b", 0.1099, 0.4502, 0.7235], ["Se", "16b", 0.1206, 0.0255, 0.5062], ["O", "8a", 0, 0, 0.4412], ["O", "16b", 0.0166, 0.4251, 0.53], ["O", "16b", 0.0352, 0.4066, 0.7971], ["O", "16b", 0.0388, 0.2139, 0.5562], ["O", "16b", 0.0476, 0.0522, 0.8357], ["O", "16b", 0.0553, 0.1654, 0.1604], ["O", "16b", 0.0653, 0.0527, 0.6126], ["O", "16b", 0.0691, 0.1548, 0.3994], ["O", "16b", 0.0763, 0.2198, 0.8026], ["O", "16b", 0.0809, 0.3288, 0.4579], ["O", "16b", 0.0894, 0.3703, 0.1901]]}}, "measured": ["Measured at an unlisted temperature: a = 12.158 Å, b = 25.161 Å and c = 12.859 Å (Yeon et al., Inorganic Chemistry, 2011; COD 4327890). The relaxed volume is 1.0% larger. In the measured cell, the relaxed fractional coordinates put every atom within 0.12 Å of its measured place. One Se atom's 3 nearest O in the measured crystal lie at a mean of 1.71 Å, and in the relaxed one the same atoms lie at a mean of 1.77 Å. Either the calculation or the measurement may be at fault, since published coordinates are often much less sure than the cell."], "notes_on_the_results": {"notes": ["Relaxed Sr₄V₂O₄(Se₂O₅)(SeO₃)₄: space group Fdd2, 66 atoms in the primitive cell, 15.05 Å³ per atom, 4.22 g/cm³", "Neighbours: Sr1 has 9 O (7 at 2.48 to 2.70 and 2 at 3.05 to 3.10 Å). Sr2 has 10 O (7 at 2.57 to 2.79 and 3 at 3.25 to 3.32 Å) [1 more O at 3.42 Å]. V has 5 O (2 at 1.66, 1 at 1.95 and 2 at 2.02 Å, the nearest two 109° apart). Se1, Se2 and Se3 have 3 O at 1.71 to 1.88 Å [SeO₃ trigonal pyramid]. O1 has 2 Se at 1.88 Å (124° apart). O2 has 1 Se at 1.78 Å and 1 V at 1.95 Å (Se–O–V 131°). O3 and O8 have 1 Se at 1.77 to 1.78 Å, 1 V at 2.02 Å (Se–O–V 125 to 127°) and 1 Sr at 2.65 to 2.67 Å. O4 has 1 Se at 1.71 Å and 3 Sr (1 at 2.66, 1 at 3.25 and 1 at 3.32 Å). O5 and O11 have 1 Se at 1.74 Å and 3 Sr at 2.57 to 2.79 Å. O6 and O10 have 1 V at 1.66 Å and 1 Sr at 2.48 to 2.61 Å. O7 has 1 Se at 1.72 Å and 4 Sr (1 at 2.57 and 3 at 3.05 to 3.25 Å). O9 has 1 Se at 1.71 Å and 2 Sr at 2.57 and 2.58 Å. The shortest Sr–Se distance is 3.49 Å, Sr–Sr 3.89 Å and Sr–V 3.91 Å.", "DFT ends in this structure both from the starting structure and from a learned potential's guess.", "Formation energy: −1.916 eV per atom, from fcc Sr (space group Fm-3m), bcc V (space group Im-3m), trigonal Se (space group P3_121) and O₂ molecules.", "Magnetism: no moments survive from a start with parallel spins.", "Band gap (rVV10): 2.53 eV, direct, at Γ. The conduction bands are as low at the zone-boundary point k = (0.5, 0.5, 0.5), to within 0.01 eV. Here k is in the reciprocal axes of the conventional cell."]}, "run_times": {"this_calculation": ["The learned potential PET-OMat, first guess at the structure, which DFT may not use (66 atoms): 19 s on 4 vCPUs (AMD EPYC).", "VASP, rVV10 single point, 3 runs (66 atoms): from 9.4 min to 45 min (both of those: 9 k-points, spin-polarised, light settings) on 32 vCPUs (AMD EPYC), summing to 73 min.", "The learned potential PET-OMat, finite-difference Hessian to precondition DFT's relaxation, 2 runs (66 atoms): 38 s each on 4 vCPUs (AMD EPYC).", "VASP, rVV10 relaxation, 2 runs (66 atoms, 9 k-points): 51 min (9 steps) and 62 min (8 steps) on 32 vCPUs (AMD EPYC).", "VASP, rVV10 single point with band energies (66 atoms, 9 k-points, bands at 52 k-points): 58 min on 32 vCPUs (AMD EPYC).", "Together these used 130 vCPU-hours."]}}